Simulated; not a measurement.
{"formula": "CdZnS2", "space_group": "Pmc2_1", "property": "quasiparticle band gap", "method": {"name": "G₀W₀ from r²SCAN, without phonons or spin–orbit coupling, but for the values that name the coupling", "program": "dft", "known_error": "In our tests on 44 semiconductors without heavy atoms, none an oxide, G₀W₀ from r²SCAN missed the measured band gap by 0.15 eV on average, and was more often too wide."}, "notes": ["For the gap with spin–orbit coupling, each band edge is moved as the coupling moves it in r²SCAN.", "The DFT code gives the quasiparticle levels, and our own scripts extrapolate them in plane waves and k-points and interpolate them onto a denser mesh of k-points."], "values": {"band_gap_eV": 2.88, "gap_type": "direct", "valence_top_at": "Γ", "conduction_bottom_at": "Γ", "least_direct_gap_eV": 2.88, "numerical_error_eV": 0.06, "quasiparticle_weight_at_valence_top": 0.77, "quasiparticle_weight_at_conduction_bottom": 0.81, "gap_between_the_same_states_in_r²SCAN_eV": 2.01, "gap_between_the_same_states_with_bare_exchange_eV": 8.8, "band_gap_with_spin_orbit_eV": 2.88, "least_direct_gap_with_spin_orbit_eV": 2.88}, "structure": {"cell": {"a": 3.951, "b": 6.937, "c": 6.516}, "sites": [["Cd", "2a", 0, 0.1718, 0], ["Zn", "2b", 0.5, 0.338, 0.4961], ["S", "2a", 0, 0.1803, 0.3903], ["S", "2b", 0.5, 0.3533, 0.8548]], "relaxed_in": "r²SCAN", "starting_structure": "a calculated one from the Alexandria database"}, "ground_state": {"method": "r²SCAN", "program": "dft", "energy_above_hull_meV_per_atom": 13, "band_gap_eV": 2.01, "magnetic_order": "none"}, "notes_on_the_results": {"notes": ["On 40 k-points, with the screening and the empty bands cut off at 100 eV, G₀W₀'s gap is an unconverged 2.75 eV. Extrapolating the mesh, from 16 and 40 points, changes that by +0.03 eV. Extrapolating the basis, by runs with harder PAW files and cutoffs of up to 260 eV on a coarser mesh, and by a remainder that is fitted to higher cutoffs in small cells, changes it by +0.10 eV. The numerical error is about ±0.06 eV, mostly from the basis.", "Spin–orbit coupling changes r²SCAN's gap by under 0.02 eV."]}, "run_times": {"this_property": ["G₀W₀@r²SCAN quasiparticle energies with their ground state, 6 runs (8 atoms): from 8 s (2 k-points, 449 bands, 100 eV screening cutoff) to 74 s (40 k-points, 449 bands, 100 eV screening cutoff) on 4 vCPUs (AMD EPYC), summing to 3.0 min.", "r²SCAN single point with band energies (8 atoms, 54 k-points, bands at 12 k-points): 7 s on 4 vCPUs (AMD EPYC).", "r²SCAN+SOC single point with band energies (8 atoms, 54 k-points, with a search for the band edges over many further k-points): 9 s on 16 vCPUs (AMD EPYC).", "Together these used 15 vCPU-minutes."]}}